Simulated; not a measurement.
{"formula": "V3Mn2Ga2", "space_group": "R-3m", "property": "magnetocrystalline anisotropy and orbital moments", "method": {"name": "r²SCAN with spin–orbit coupling, in the projected form, by second variation, summed by tetrahedra", "program": "dft", "known_error": "On 20 ferromagnetic metals in our tests, given their measured structures and orders, it had the measured easy direction for 16 and the anisotropy constant within a factor of two for 10, but another order can reverse its sign. r²SCAN has no unique form for spins that can tilt. On 60 random magnets with small cells, in the DFT code but with smearing, older PAW data and coarser k-meshes, the spin–orbit part in its multicollinear form, which we trust less, differed from the projected form's by a median of 21%, and had the other sign for 6. In the projected form, second variation came within 10% of self-consistent runs for 56 of the 58 of those that had both."}, "notes": ["The anisotropy is for 0 K, and includes the dipolar energy. We haven't tested the orbital moments against measurements.", "The remaining notes are on the crystal's structure and ground state.", "r²SCAN can give a metal moments that are too large, or that the real one lacks, and can choose the wrong order.", "r²SCAN's large moments on V made several metals' volumes over 5% too large in our tests."], "values": {"anisotropy_constant_MJ_per_m3": -0.45, "anisotropy_energy_meV_per_magnetic_atom": -0.053, "easy_plane_at_right_angles_to": "c", "direction_is_clear_of_the_k_point_error": true, "orbital_moments_μB": {"spins along c": {"V1": -0.021, "V2": -0.012, "Mn": 0.009}, "spins along a": {"V1": -0.02, "V2": -0.015, "Mn": 0.013}}}, "structure": {"cell": {"a": 4.249, "c": 18.186}, "sites": [["V", "3a", 0, 0, 0], ["V", "6c", 0, 0, 0.1476], ["Mn", "6c", 0, 0, 0.2846], ["Ga", "6c", 0, 0, 0.4266]], "relaxed_in": "r²SCAN", "starting_structure": "a calculated one from the Alexandria database"}, "ground_state": {"method": "r²SCAN", "program": "dft", "energy_above_hull_meV_per_atom": 32, "magnetic_order": "antiferromagnetic"}, "notes_on_the_results": {"notes": ["In the calculated order, spins are opposed in all of the Mn–V2 pairs at 2.49 Å and in all of the V2–V2 pairs at 2.55 Å. An element's sites are numbered as they come in the structure. The real crystal's pattern can be another.", "Spin–orbit coupling is added to the collinear state by second variation. In r²SCAN the spin moments within atomic spheres are V1 ±1.80, V2 ±1.33, Mn ±2.89, Ga ±0.03 μB. The magnetic atoms are taken to be those of V1, V2 and Mn.", "The spins lie in the plane at right angles to c. Along c they cost 0.053 meV per magnetic atom more, so K = −0.45 MJ/m³.", "In meV per magnetic atom, the energy along a less that along c is made of −0.0365 from spin–orbit coupling in second variation with smearing, −0.0011 from removing the smearing and −0.0155 from the dipolar fields between the atoms (without a sample's shape). Half the change in each element's spin–orbit energy is V −0.0038, Mn −0.0316, Ga −0.0011. That splits what two elements cause together equally between them, and would add up to the first part if second order were exact.", "Orbital moments are means over a site's atoms, projected on orthogonalised (Löwdin) atomic orbitals, in second variation, and positive where parallel to the atom's spin.", "The dipolar part is summed over the spin density of the run without spin–orbit coupling. It leaves out each atom's field on itself, taking an atom to be all the points that lie nearest to it. With touching spheres as the atoms, it would be −0.0159 meV per magnetic atom, in place of −0.0155.", "In its projected form, r²SCAN sees the spin density only along the direction that is being tested, so a tilt of the spins away from that direction has no exchange field.", "The finest k-mesh has 1,568 points. The directions' energies are summed on it by tetrahedra, which have no smearing but converge more slowly with the k-mesh. The density, the spin and orbital moments and the elements' shares have a Gaussian smearing of 0.1 eV. The PAW data and the cutoff, of 528 eV, are the defaults of the DFT code."]}, "run_times": {"this_property": ["r²SCAN single point (14 atoms, 196 k-points, spin-polarised): 20 s on 4 vCPUs (Intel Xeon).", "NumPy and SciPy, dipolar sum over the spin density: 7 s on 4 vCPUs (Intel Xeon).", "r²SCAN single point with force-theorem magnetic anisotropy, continued from the converged state, 2 runs (14 atoms, 196 k-points, spin-polarised): 92 s and 4.9 min (1,568-point k-mesh for the non-self-consistent bands) on 4 vCPUs (Intel Xeon).", "Together these used 28 vCPU-minutes."]}}